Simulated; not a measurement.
{"series": "dissociative adsorption, as the crystal changes (reaction: N₂H₄(g) → NH₂* + NH₂*; face: (10-10); cover of the other sites: none; site: two top atoms that face each other across a trough)", "what_changes": "the crystal", "about": "These values are gathered from the members' own records, and the series may have further members that aren't given here. A pair of members is compared in the methods that have both. The methods disagree on it if two put it in opposite orders, each by more than any stated margin, and it's otherwise too close to tell if one is within that margin. Signs are counted likewise. A percentage is null where the mean size is within the margin. Agreement between methods doesn't show that they're right.", "quantities": [{"quantity": "the barrier from the lowest earlier minimum on the surface to the saddle, in eV", "methods_and_checks": ["Plane-wave PAW DFT on slabs in the DFT code, with no zero-point terms. A learned potential proposed the structures, r²SCAN+rVV10 converged them, and any other method is a single point on those. This sort of step missed our check against measurements. Against 3 measured activation energies of hydrides' and HCl's sticking on Si(001) and Ge(001), with zero-point terms added and the lowest of our mechanisms for each, r²SCAN+rVV10 was off by 0.33 eV on average (98% of their mean size), and too low in each. On the same structures the error was 0.26 eV (77%) in HSE06-D3(BJ), 0.21 eV (62%) in rev-vdW-DF2, 0.19 eV (57%) in RPBE. An apparent activation energy of sticking is only a rough measure of the saddle's energy from the gas. RPBE has no dispersion term, so can put a state that dispersion binds, as it does a large adsorbed molecule, far too high. The methods' agreement is therefore also counted without it."], "members": [{"member": "GaN, at two top atoms that face each other across a trough (bare Ga and bare N)", "note": "In its lowest product a fragment is also bonded to a further atom of the surface, and other members may have missed such a form.", "r²SCAN+rVV10": 2.47, "HSE06-D3(BJ)": 2.8, "rev-vdW-DF2": 2.33, "RPBE": 2.24, "ωB97M-V": 2.97}, {"member": "InN, at two top atoms that face each other across a trough (bare In and bare N)", "note": "Its own record lists a doubt.", "r²SCAN+rVV10": 2.0, "HSE06-D3(BJ)": 2.33, "rev-vdW-DF2": 1.89, "RPBE": 1.79}], "agreement": {"margin": 0.03, "all methods but RPBE": {"on_each_member's_sign": {"agree": 2, "disagree": 0}, "on_each_pair's_order": {"agree": 1, "disagree": 0}}, "all methods": {"on_each_member's_sign": {"agree": 2, "disagree": 0}, "on_each_pair's_order": {"agree": 1, "disagree": 0}}, "HSE06-D3(BJ) against r²SCAN+rVV10": {"on_each_member's_sign": {"agree": 2, "disagree": 0}, "on_each_pair's_order": {"agree": 1, "disagree": 0}, "mean_difference": 0.33, "mean_absolute_difference_as_percent_of_the_mean_size": 14.8, "mean_absolute_difference_in_changes_between_members_as_percent_of_their_mean_size": 0.0}, "rev-vdW-DF2 against r²SCAN+rVV10": {"on_each_member's_sign": {"agree": 2, "disagree": 0}, "on_each_pair's_order": {"agree": 1, "disagree": 0}, "mean_difference": -0.125, "mean_absolute_difference_as_percent_of_the_mean_size": 5.6, "mean_absolute_difference_in_changes_between_members_as_percent_of_their_mean_size": 6.4}, "RPBE against r²SCAN+rVV10": {"on_each_member's_sign": {"agree": 2, "disagree": 0}, "on_each_pair's_order": {"agree": 1, "disagree": 0}, "mean_difference": -0.22, "mean_absolute_difference_as_percent_of_the_mean_size": 9.8, "mean_absolute_difference_in_changes_between_members_as_percent_of_their_mean_size": 4.3}}}, {"quantity": "the largest rise on the whole way from the reactants to the products, any desorption included, in eV", "methods_and_checks": ["Plane-wave PAW DFT on slabs in the DFT code, with no zero-point terms. A learned potential proposed the structures, r²SCAN+rVV10 converged them, and any other method is a single point on those. This sort of step missed our check against measurements. Against 3 measured activation energies of hydrides' and HCl's sticking on Si(001) and Ge(001), with zero-point terms added and the lowest of our mechanisms for each, r²SCAN+rVV10 was off by 0.33 eV on average (98% of their mean size), and too low in each. On the same structures the error was 0.26 eV (77%) in HSE06-D3(BJ), 0.21 eV (62%) in rev-vdW-DF2, 0.19 eV (57%) in RPBE. An apparent activation energy of sticking is only a rough measure of the saddle's energy from the gas. RPBE has no dispersion term, so can put a state that dispersion binds, as it does a large adsorbed molecule, far too high. The methods' agreement is therefore also counted without it."], "members": [{"member": "GaN, at two top atoms that face each other across a trough (bare Ga and bare N)", "note": "In its lowest product a fragment is also bonded to a further atom of the surface, and other members may have missed such a form.", "r²SCAN+rVV10": 2.47, "HSE06-D3(BJ)": 2.8, "rev-vdW-DF2": 2.33, "RPBE": 2.24, "ωB97M-V": 2.97}, {"member": "InN, at two top atoms that face each other across a trough (bare In and bare N)", "note": "Its own record lists a doubt.", "r²SCAN+rVV10": 2.0, "HSE06-D3(BJ)": 2.33, "rev-vdW-DF2": 1.89, "RPBE": 1.79}], "agreement": {"margin": 0.03, "all methods but RPBE": {"on_each_member's_sign": {"agree": 2, "disagree": 0}, "on_each_pair's_order": {"agree": 1, "disagree": 0}}, "all methods": {"on_each_member's_sign": {"agree": 2, "disagree": 0}, "on_each_pair's_order": {"agree": 1, "disagree": 0}}, "HSE06-D3(BJ) against r²SCAN+rVV10": {"on_each_member's_sign": {"agree": 2, "disagree": 0}, "on_each_pair's_order": {"agree": 1, "disagree": 0}, "mean_difference": 0.33, "mean_absolute_difference_as_percent_of_the_mean_size": 14.8, "mean_absolute_difference_in_changes_between_members_as_percent_of_their_mean_size": 0.0}, "rev-vdW-DF2 against r²SCAN+rVV10": {"on_each_member's_sign": {"agree": 2, "disagree": 0}, "on_each_pair's_order": {"agree": 1, "disagree": 0}, "mean_difference": -0.125, "mean_absolute_difference_as_percent_of_the_mean_size": 5.6, "mean_absolute_difference_in_changes_between_members_as_percent_of_their_mean_size": 6.4}, "RPBE against r²SCAN+rVV10": {"on_each_member's_sign": {"agree": 2, "disagree": 0}, "on_each_pair's_order": {"agree": 1, "disagree": 0}, "mean_difference": -0.22, "mean_absolute_difference_as_percent_of_the_mean_size": 9.8, "mean_absolute_difference_in_changes_between_members_as_percent_of_their_mean_size": 4.3}}}, {"quantity": "the saddle's energy from the gas, in eV", "methods_and_checks": ["Plane-wave PAW DFT on slabs in the DFT code, with no zero-point terms. A learned potential proposed the structures, r²SCAN+rVV10 converged them, and any other method is a single point on those. This sort of step missed our check against measurements. Against 3 measured activation energies of hydrides' and HCl's sticking on Si(001) and Ge(001), with zero-point terms added and the lowest of our mechanisms for each, r²SCAN+rVV10 was off by 0.33 eV on average (98% of their mean size), and too low in each. On the same structures the error was 0.26 eV (77%) in HSE06-D3(BJ), 0.21 eV (62%) in rev-vdW-DF2, 0.19 eV (57%) in RPBE. An apparent activation energy of sticking is only a rough measure of the saddle's energy from the gas. RPBE has no dispersion term, so can put a state that dispersion binds, as it does a large adsorbed molecule, far too high. The methods' agreement is therefore also counted without it."], "members": [{"member": "GaN, at two top atoms that face each other across a trough (bare Ga and bare N)", "note": "In its lowest product a fragment is also bonded to a further atom of the surface, and other members may have missed such a form.", "r²SCAN+rVV10": 0.29, "HSE06-D3(BJ)": 0.7, "rev-vdW-DF2": 0.32, "RPBE": 1.02, "ωB97M-V": 0.86}, {"member": "InN, at two top atoms that face each other across a trough (bare In and bare N)", "note": "Its own record lists a doubt.", "r²SCAN+rVV10": 0.08, "HSE06-D3(BJ)": 0.52, "rev-vdW-DF2": 0.15, "RPBE": 0.76}], "agreement": {"margin": 0.03, "all methods but RPBE": {"on_each_member's_sign": {"agree": 2, "disagree": 0}, "on_each_pair's_order": {"agree": 1, "disagree": 0}}, "all methods": {"on_each_member's_sign": {"agree": 2, "disagree": 0}, "on_each_pair's_order": {"agree": 1, "disagree": 0}}, "HSE06-D3(BJ) against r²SCAN+rVV10": {"on_each_member's_sign": {"agree": 2, "disagree": 0}, "on_each_pair's_order": {"agree": 1, "disagree": 0}, "mean_difference": 0.425, "mean_absolute_difference_as_percent_of_the_mean_size": 229.7, "mean_absolute_difference_in_changes_between_members_as_percent_of_their_mean_size": 14.3}, "rev-vdW-DF2 against r²SCAN+rVV10": {"on_each_member's_sign": {"agree": 2, "disagree": 0}, "on_each_pair's_order": {"agree": 1, "disagree": 0}, "mean_difference": 0.05, "mean_absolute_difference_as_percent_of_the_mean_size": 27.0, "mean_absolute_difference_in_changes_between_members_as_percent_of_their_mean_size": 19.0}, "RPBE against r²SCAN+rVV10": {"on_each_member's_sign": {"agree": 2, "disagree": 0}, "on_each_pair's_order": {"agree": 1, "disagree": 0}, "mean_difference": 0.705, "mean_absolute_difference_as_percent_of_the_mean_size": 381.1, "mean_absolute_difference_in_changes_between_members_as_percent_of_their_mean_size": 23.8}}}, {"quantity": "the adsorption energy, in eV", "methods_and_checks": ["Plane-wave PAW DFT on slabs in the DFT code, with no zero-point terms. A learned potential proposed the structures, r²SCAN+rVV10 converged them, and any other method is a single point on those. This sort of step missed our check against measurements. Against 3 measured activation energies of hydrides' and HCl's sticking on Si(001) and Ge(001), with zero-point terms added and the lowest of our mechanisms for each, r²SCAN+rVV10 was off by 0.33 eV on average (98% of their mean size), and too low in each. On the same structures the error was 0.26 eV (77%) in HSE06-D3(BJ), 0.21 eV (62%) in rev-vdW-DF2, 0.19 eV (57%) in RPBE. An apparent activation energy of sticking is only a rough measure of the saddle's energy from the gas. RPBE has no dispersion term, so can put a state that dispersion binds, as it does a large adsorbed molecule, far too high. The methods' agreement is therefore also counted without it."], "members": [{"member": "GaN, at two top atoms that face each other across a trough (bare Ga and bare N)", "note": "In its lowest product a fragment is also bonded to a further atom of the surface, and other members may have missed such a form.", "r²SCAN+rVV10": -2.18, "HSE06-D3(BJ)": -2.11, "rev-vdW-DF2": -2.01, "RPBE": -1.23, "ωB97M-V": -2.11}, {"member": "InN, at two top atoms that face each other across a trough (bare In and bare N)", "note": "Its own record lists a doubt.", "r²SCAN+rVV10": -1.92, "HSE06-D3(BJ)": -1.81, "rev-vdW-DF2": -1.74, "RPBE": -1.03}], "agreement": {"margin": 0.03, "all methods but RPBE": {"on_each_member's_sign": {"agree": 2, "disagree": 0}, "on_each_pair's_order": {"agree": 1, "disagree": 0}}, "all methods": {"on_each_member's_sign": {"agree": 2, "disagree": 0}, "on_each_pair's_order": {"agree": 1, "disagree": 0}}, "HSE06-D3(BJ) against r²SCAN+rVV10": {"on_each_member's_sign": {"agree": 2, "disagree": 0}, "on_each_pair's_order": {"agree": 1, "disagree": 0}, "mean_difference": 0.09, "mean_absolute_difference_as_percent_of_the_mean_size": 4.4, "mean_absolute_difference_in_changes_between_members_as_percent_of_their_mean_size": 15.4}, "rev-vdW-DF2 against r²SCAN+rVV10": {"on_each_member's_sign": {"agree": 2, "disagree": 0}, "on_each_pair's_order": {"agree": 1, "disagree": 0}, "mean_difference": 0.175, "mean_absolute_difference_as_percent_of_the_mean_size": 8.5, "mean_absolute_difference_in_changes_between_members_as_percent_of_their_mean_size": 3.8}, "RPBE against r²SCAN+rVV10": {"on_each_member's_sign": {"agree": 2, "disagree": 0}, "on_each_pair's_order": {"agree": 1, "disagree": 0}, "mean_difference": 0.92, "mean_absolute_difference_as_percent_of_the_mean_size": 44.9, "mean_absolute_difference_in_changes_between_members_as_percent_of_their_mean_size": 23.1}}}, {"quantity": "the reaction energy, in eV", "methods_and_checks": ["Plane-wave PAW DFT on slabs in the DFT code, with no zero-point terms. A learned potential proposed the structures, r²SCAN+rVV10 converged them, and any other method is a single point on those. This sort of step missed our check against measurements. Against 3 measured activation energies of hydrides' and HCl's sticking on Si(001) and Ge(001), with zero-point terms added and the lowest of our mechanisms for each, r²SCAN+rVV10 was off by 0.33 eV on average (98% of their mean size), and too low in each. On the same structures the error was 0.26 eV (77%) in HSE06-D3(BJ), 0.21 eV (62%) in rev-vdW-DF2, 0.19 eV (57%) in RPBE. An apparent activation energy of sticking is only a rough measure of the saddle's energy from the gas. RPBE has no dispersion term, so can put a state that dispersion binds, as it does a large adsorbed molecule, far too high. The methods' agreement is therefore also counted without it."], "members": [{"member": "GaN, at two top atoms that face each other across a trough (bare Ga and bare N)", "note": "In its lowest product a fragment is also bonded to a further atom of the surface, and other members may have missed such a form.", "r²SCAN+rVV10": -1.88, "HSE06-D3(BJ)": -1.79, "rev-vdW-DF2": -1.65, "RPBE": -0.94, "ωB97M-V": -1.85}, {"member": "InN, at two top atoms that face each other across a trough (bare In and bare N)", "note": "Its own record lists a doubt.", "r²SCAN+rVV10": -2.0, "HSE06-D3(BJ)": -1.8, "rev-vdW-DF2": -1.82, "RPBE": -1.2}], "agreement": {"margin": 0.03, "all methods but RPBE": {"on_each_member's_sign": {"agree": 2, "disagree": 0}, "on_each_pair's_order": {"agree": 0, "disagree": 0, "too_close_to_tell": 1}}, "all methods": {"on_each_member's_sign": {"agree": 2, "disagree": 0}, "on_each_pair's_order": {"agree": 0, "disagree": 0, "too_close_to_tell": 1}}, "HSE06-D3(BJ) against r²SCAN+rVV10": {"on_each_member's_sign": {"agree": 2, "disagree": 0}, "on_each_pair's_order": {"agree": 0, "disagree": 0, "too_close_to_tell": 1}, "mean_difference": 0.145, "mean_absolute_difference_as_percent_of_the_mean_size": 7.5, "mean_absolute_difference_in_changes_between_members_as_percent_of_their_mean_size": 91.7}, "rev-vdW-DF2 against r²SCAN+rVV10": {"on_each_member's_sign": {"agree": 2, "disagree": 0}, "on_each_pair's_order": {"agree": 1, "disagree": 0}, "mean_difference": 0.205, "mean_absolute_difference_as_percent_of_the_mean_size": 10.6, "mean_absolute_difference_in_changes_between_members_as_percent_of_their_mean_size": 41.7}, "RPBE against r²SCAN+rVV10": {"on_each_member's_sign": {"agree": 2, "disagree": 0}, "on_each_pair's_order": {"agree": 1, "disagree": 0}, "mean_difference": 0.87, "mean_absolute_difference_as_percent_of_the_mean_size": 44.8, "mean_absolute_difference_in_changes_between_members_as_percent_of_their_mean_size": 116.7}}}]}